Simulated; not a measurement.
{"formula": "Mg3Zn8In", "space_group": "P3m1", "property": "plasma frequency and Fermi velocity", "method": {"name": "r²SCAN", "program": "The DFT code and BoltzTraP2 26.3.1", "known_error": "In our tests on 28 metals, its plasma frequencies missed the measured ones by 13% in the median and were mostly too high, most of all in the magnets Fe and FeSn, at 1.7 and 2.6 times the measured."}, "notes": ["BoltzTraP2 interpolated the bands from 2460 irreducible k-points. The sums over the Fermi surface are at 300 K, without spin–orbit coupling. The plasma frequency is Drude's, unscreened. All electrons are taken to have one mean free path λ, which isn't calculated. Correlations that make electrons heavier are left out."], "structure": {"cell": {"a": 5.171, "c": 8.514}, "sites": [["Mg", "1a", 0, 0, 0], ["Mg", "1a", 0, 0, 0.3664], ["Mg", "1b", "1/3", "2/3", 0.4907], ["Zn", "1c", "2/3", "1/3", 0.4357], ["Zn", "1c", "2/3", "1/3", 0.9346], ["Zn", "3d", 0.4981, 0.5019, 0.1863], ["Zn", "3d", 0.8363, 0.1637, 0.6782], ["In", "1b", "1/3", "2/3", 0.8678]], "relaxed_in": "r²SCAN", "starting_structure": "a calculated one from the Alexandria database"}, "values": {"plasma_frequency_eV": 6.04, "rms_fermi_velocity_1e5_m_per_s": 9.3, "resistivity_times_mean_free_path_1e-16_ohm_m2": 13.1, "lowest_plasma_frequency_eV": 5.96, "highest_plasma_frequency_eV": 6.08, "resistivity_times_mean_free_path_along_best_axis_1e-16_ohm_m2": 12.8, "resistivity_times_mean_free_path_along_worst_axis_1e-16_ohm_m2": 13.8}, "ground_state": {"method": "r²SCAN", "program": "dft", "energy_above_hull_meV_per_atom": 29, "magnetic_order": "none"}, "notes_on_the_results": {"notes": ["The plasma frequency is 6.08 eV in the ab plane and 5.96 along c, with a root mean square of 6.04. On their own k-mesh, these sums have 0.27 states per eV and atom at the Fermi level.", "The resistivity times λ is 12.8 × 10⁻¹⁶ Ω m² in the ab plane and 13.8 along c, with a harmonic mean of 13.1."]}, "run_times": {"this_property": ["r²SCAN single point with band energies, 9 runs (12 atoms, 288 k-points): from 9 s (bands at 54 k-points) to 91 s (bands at 2,460 k-points) on 16 vCPUs (AMD EPYC), summing to 5.2 min.", "BoltzTraP2, band interpolation and Boltzmann transport, 5 runs (12 atoms, 7 bands): from 12 s (357 irreducible k-points) to 54 s (2,460 irreducible k-points) on 4 vCPUs (AMD EPYC), summing to 1.9 min.", "Together these used 91 vCPU-minutes."]}}